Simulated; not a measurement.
{"formula": "Mn5Rh6Sb", "space_group": "Immm", "property": "electric field gradients and quadrupole couplings", "method": {"name": "r²SCAN", "program": "dft", "known_error": "In our tests on 74 crystals, none a known magnet or with a U, 83 quadrupole couplings lay typically 10% from the measured ones, but small ones can be far off, and in four salts with nearly degenerate d orbitals Fe's Mössbauer splittings were mostly 1.6 to 3 times too large."}, "notes": ["The gradients are for atoms at rest. Vzz is the tensor's principal value of largest size. A coupling is the size of eQVzz/h, for the isotope's tabulated quadrupole moment Q (Stone, IAEA, INDC(NDS)-0833, 2021). A site's number counts its element's sites in the structure's order.", "Spin–orbit coupling is left out, which can move the gradients at and beside Sb. In our tests it moved some heavy elements' by next to nothing, and Bi's in Bi₂Se₃ by over half.", "The gradients are those of the magnetic state, whose order, uneven filling of the orbitals or slight distortion can give a site a gradient or an asymmetry that the structure's symmetry forbids. Where it makes a site's atoms differ, the largest is given. An NQR line leaves out the hyperfine field of that order, which would split it.", "The remaining notes are on the crystal's structure and ground state.", "r²SCAN can give a metal moments that are too large, or that the real one lacks, and can choose the wrong order.", "r²SCAN's large moments on Mn made several metals' volumes over 5% too large in our tests."], "structure": {"cell": {"a": 4.337, "b": 6.128, "c": 13.035}, "sites": [["Mn", "2a", 0, 0, 0], ["Mn", "4i", 0, 0, 0.329], ["Mn", "4j", 0.5, 0, 0.1671], ["Rh", "4h", 0, 0.2518, 0.5], ["Rh", "8l", 0, 0.2492, 0.1668], ["Sb", "2d", 0.5, 0, 0.5]], "relaxed_in": "r²SCAN", "starting_structure": "a calculated one from the Alexandria database"}, "values": {"sites": {"Mn1": {"Vzz_1e21_V_per_m2": 2.91, "asymmetry": 0.31, "isotope": "55Mn", "quadrupole_coupling_size_MHz": 23.2, "highest_NQR_line_MHz": 6.83}, "Mn2": {"Vzz_1e21_V_per_m2": -1.24, "asymmetry": 0.11, "isotope": "55Mn", "quadrupole_coupling_size_MHz": 9.93, "highest_NQR_line_MHz": 2.97}, "Mn3": {"Vzz_1e21_V_per_m2": -0.22, "asymmetry": 0.27, "isotope": "55Mn", "quadrupole_coupling_size_MHz": 1.79, "highest_NQR_line_MHz": 0.528}, "Rh1": {"Vzz_1e21_V_per_m2": -2.68, "asymmetry": 0.12}, "Rh2": {"Vzz_1e21_V_per_m2": 1.8, "asymmetry": 0.46}, "Sb": {"Vzz_1e21_V_per_m2": 0.94, "asymmetry": 0.16, "Vzz_axis": "along b", "isotope": "121Sb", "quadrupole_coupling_size_MHz": 12.3, "highest_NQR_line_MHz": 3.67}}}, "ground_state": {"method": "r²SCAN", "program": "dft", "energy_above_hull_meV_per_atom": 0, "magnetic_order": "ferromagnetic"}, "notes_on_the_results": {"notes": ["By Löwdin's projections, Sb's p orbital along the axis of Vzz holds 1.13 electrons, and the two across it 1.15 each on average. These counts move charge from anions to cations, so they compare only between sites with like neighbours, and to about 0.03 electron. In our tests an imbalance of under 0.2 electron followed the gradient poorly.", "At Mn1, Mn2, Mn3, Rh1 and Rh2, a coarser mesh of k-points may change the gradient by up to a quarter, or by 0.04 × 10²¹ V/m² where it is small."]}, "run_times": {"this_property": ["r²SCAN single point with electric field gradients, 2 runs (12 atoms, spin-polarised): 50 s (1,125 k-points) and 68 s (540 k-points) on 16 vCPUs.", "r²SCAN single point (12 atoms, 540 k-points, spin-polarised): 35 s on 16 vCPUs (AMD EPYC).", "Together these used 41 vCPU-minutes."]}}